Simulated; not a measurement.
{"material": "amorphous Ge₆Te₈₃Se₁₁", "nominal_atomic_percent": {"Ge": 6.0, "Se": 11.0, "Te": 83.0}, "how_its_cells_were_made": "A learned potential (a NEP) cooled 6 melts of about 100 atoms (starting temperature 1200 K) at 0.7 K/ps, under 0.3 GPa, and another, PET-MAD, annealed them. VASP, in r²SCAN+rVV10 without spin, then relaxed each glass's atoms and volume at 0 K. The melts were cooled under a load, which was chosen to bring six trial glasses near their measured densities. So fast a quench leaves more disorder than a real glass has, and the composition may really crystallise or unmix.", "cells": 6, "density": {"method": "The volume that VASP's r²SCAN+rVV10 gave after the learned potential's quench.", "known_error": "It was about 4% under the measured density in 32 chalcogenide glasses and films.", "g_per_cm3": 5.55}, "thermal_conductivity": {"method": "Calculated by the harmonic theory of Allen and Feldman, in r²SCAN+rVV10 without spin, by our plane-wave PAW DFT code. That relaxed each cell's atoms again at its volume, to 0.003 eV/Å, and found its force constants by perturbation theory, at 300 eV and Γ. They were interpolated to 4×4×4 wavevectors, with the long-ranged forces of the Born charges. Those forces are left out in cells 2, 3, 4, 5 and 6, where the filled and empty levels at that k-point, which may be a defect's, lie within 0.5 eV, and the levels there are smeared by 0.05 eV. A mode's diffusivity sums its couplings to the others by the heat flux, and we gave that sum's delta function a Gaussian's standard deviation of 0.25 to 0.27 meV, which is four spacings of the lower half of the modes. The modes have Bose–Einstein statistics, and the structure is frozen at every temperature. Anharmonicity, the long free paths of sound waves, any electrons' heat and a film's interfaces are left out.", "known_error": "It usually reads low, and it failed its check on changes. For about 35 chalcogenide glasses and films at room temperature, it gave a median of about 0.75 of the measured value, and 0.6 to 1.15 for eight in ten. Most bulk selenides read about 0.7, as did Ge₂Sb₂Te₅, the best-measured film, while one laboratory's films and two Te-rich glasses mostly read high. It followed the changes among bulk Ge–Ga–Se glasses, but among like tellurides it did worse than assuming none. Other temperatures are unchecked, and many such glasses soften or crystallise below 600 K.", "numerical_tests": "In tests on about ten chalcogenide cells, another k-point moved the value at 300 K by up to 4%, and the recommended 500 eV by about 1% at most. Leaving out the Born charges' forces lowered it by 2 to 6%. VASP's force constants, with our own sum, gave 7% more in one cell. Twice the atoms moved GeSe₂'s by −1 ± 3%.", "cautions": ["Some of these results are doubtful; see the notes after them."], "at_300_k_w_per_m_k": 0.14, "its_standard_error_over_the_cells": 0.002, "by_cell_at_300_k_w_per_m_k": {"1": 0.134, "2": 0.135, "3": 0.148, "4": 0.145, "5": 0.139, "6": 0.137}, "thermal_diffusivity_at_300_k_mm2_per_s": 0.123, "by_temperature_w_per_m_k": {"100 K": 0.133, "150 K": 0.137, "200 K": 0.138, "250 K": 0.139, "300 K": 0.14, "400 K": 0.14, "500 K": 0.14, "600 K": 0.14}, "notes_on_the_results": {"cautions": ["In cells 2, 3 and 5, some interpolated modes away from Γ are imaginary, and are left out."]}}, "minimum_thermal_conductivity": {"method": "Cahill and Pohl's formula, for comparison, with the speeds of sound from Voigt's averages of VASP's r²SCAN+rVV10 elastic constants. For those a learned potential proposed how the ions follow a strain.", "known_error": "It reads high. For about 35 chalcogenides, the value at 300 K was a median 1.3 times the measured one, and 1.1 to 2.1 for eight in ten. Such cells' Young's moduli average about 14% under the measured ones, so the speeds are probably a little low.", "longitudinal_and_transverse_speeds_km_per_s": [2.18, 1.17], "at_300_k_w_per_m_k": 0.23, "at_high_temperature_w_per_m_k": 0.23}, "thermodynamics": {"method": "Our harmonic sums over the same r²SCAN+rVV10 modes of our DFT code, at constant volume.", "known_error": "They weren't checked against measurements. They leave out anharmonicity, expansion, the glass transition and the configurational entropy.", "heat_capacity_j_per_g_k": {"100 K": 0.175, "150 K": 0.192, "200 K": 0.199, "250 K": 0.203, "300 K": 0.205, "400 K": 0.207, "500 K": 0.208, "600 K": 0.208}, "vibrational_entropy_at_300_k_j_per_k_and_mole_of_atoms": 50.4, "zero_point_energy_mev_per_atom": 17.7}, "vibrations": {"method": "Our sums over the same harmonic r²SCAN+rVV10 modes and Allen–Feldman diffusivities of our DFT code, with the cells pooled. A participation ratio is 1 where all atoms share a mode's energy equally.", "known_error": "They weren't checked against measurements. In four cells of various glasses, VASP's wavenumbers agreed within about 5 cm⁻¹ (root mean square). So small a cell describes the lowest band poorly, and overstates a localised mode's participation ratio.", "columns": ["per cent of the modes", "their mean diffusivity in mm²/s", "per cent of the conductivity at 300 K", "their mean participation ratio at Γ", "per cent of the infrared intensity at Γ, by the Born charges of cell 1"], "by_wavenumber_per_cm": {"0 to 20": [4.3, 0.417, 15.0, 0.43, 1.2], "20 to 40": [13.8, 0.257, 29.5, 0.5, 7.2], "40 to 60": [16.4, 0.179, 24.4, 0.49, 8.7], "60 to 80": [16.0, 0.124, 16.3, 0.42, 17.0], "80 to 100": [11.6, 0.076, 7.2, 0.32, 9.8], "100 to 120": [7.2, 0.045, 2.7, 0.19, 16.1], "120 to 140": [7.0, 0.038, 2.1, 0.17, 13.3], "140 to 160": [8.6, 0.026, 1.8, 0.16, 7.5], "160 to 180": [7.1, 0.016, 0.9, 0.1, 3.6], "180 to 200": [1.8, 0.003, 0.0, 0.04, 2.4], "200 to 220": [1.5, 0.002, 0.0, 0.03, 1.2], "220 to 240": [1.5, 0.002, 0.0, 0.03, 5.0], "240 to 260": [1.4, 0.001, 0.0, 0.04, 2.9], "260 to 280": [1.0, 0.001, 0.0, 0.04, 2.1], "280 to 300": [0.7, 0.001, 0.0, 0.04, 1.9], "300 to 320": [0.1, 0.0, 0.0, 0.03, 0.2]}}, "run_times": ["r²SCAN+rVV10 relaxation, perturbation theory with a field and Allen–Feldman sums in our DFT code (100 atoms): 3,374 s on 16 vCPUs (AMD EPYC).", "r²SCAN+rVV10 relaxation, perturbation theory and Allen–Feldman sums in our DFT code, 5 runs (100 atoms): 3,029 to 4,006 s each on 16 vCPUs (AMD EPYC)."]}